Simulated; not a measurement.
{"molecule": "Rh(NH2)", "what": "The cross section and rate for the ionisation of amidorhodium by electrons, with its polarisability, in the gas", "formula": "H2NRh", "ligands": {"NH2": "amido"}, "about": "Each species is calculated as one molecule in vacuum, in its lowest form found. Molecules are chosen to fill series, and some have never been made.", "series": ["The ions of M(NH2), in the gas", "The ions of RhX, in the gas", "The ions of RhFₙ(NH2), in the gas", "The ions of RhClₙ(NH2), in the gas", "The ions of Rh(NH2)ₙ, in the gas"], "method": {"structure": "The lowest form found of the neutral, a triplet, from starts that the learned potential OrbMol-v2 proposed. It was relaxed in ωB97X-D3(BJ), in PySCF.", "cross_section": "The binary-encounter-Bethe (BEB) model of Kim and Rudd (Phys. Rev. A 50, 3954), a formula with no fitted constant, on the binding and kinetic energies of Hartree–Fock orbitals from PySCF 2.15.1. Those are in def2-TZVP. The level with the largest share (84%) of the orbital that ωB97X-D3(BJ)'s ion lacks is moved to ωB97M-V's vertical ionisation energy, as is any that lies above that, and the others keep Hartree–Fock's energies, which are often too deep. The rates depend strongly on those levels, so they're rougher than the peak. It's the total over all the ions that a collision gives, but leaves out excitation followed by autoionisation. Orbitals of like energies are listed together. Atoms beyond Ne have that basis uncontracted, and SBKJC core potentials, after Huo and Kim (Chem. Phys. Lett. 319, 576). Ionisation from those cores is left out.", "on_G₀W₀'s_levels": "The same sum, on ωB97X-D3(BJ)'s orbitals in that basis, with their binding energies from PySCF's G₀W₀ (density-fitted, by analytic continuation), and with no level moved. Each estimates a band of the photoelectron spectrum, without spin–orbit coupling, though beyond about 20 eV a real band often breaks up into satellites. Levels that DFT puts deeper than 40 eV only keep DFT's energies, and are marked so. A level's make-up is Löwdin's, in the free atoms' orbitals. Each spin has levels of its own, which only roughly stand for the ion's multiplets.", "dipole_and_polarisability": "ωB97M-V without its VV10 term, in PySCF, with all electrons in x2c-TZVPPall and diffuse functions. The polarisability is the electronic part alone, from the dipole in small static fields."}, "checks_against_measurements": ["On 1 measured peak cross section of a transition metal's compound, BEB on Hartree–Fock's levels is off by 0.30 Å² (2.0%), but that is too few to judge. BEB on G₀W₀'s levels is off by 9.7%.", "The rates, and the cross sections away from the peak, aren't checked.", "On 23 measured first photoelectron bands of transition metals' compounds (mostly closed shells), G₀W₀ is off by a mean of 0.25 eV (2.6%) and at most 0.7 eV, which passes the limit of 5% that was set beforehand. Their deeper levels aren't checked.", "On 16 measured polarisabilities (of hydrides, halides, three metallocenes and OsO4), ωB97M-V is off by a mean of 0.31 Å³ (3.6%), which passes the limit of 6% that was set beforehand, as do its trends. It had no case like this one, so this counts as unchecked."], "vertical_ionisation_energy_eV": {"ωB97M-V": 7.51, "PBE0-D3(BJ)": 7.4, "r²SCAN-D4": 7.4, "B2GP-PLYP-D3(BJ)": 7.48, "CCSD(T)": 7.5}, "Hartree–Fock_orbitals_[binding_eV,kinetic_eV,electrons]": [[8.6, 49.4, 1], [8.8, 52.0, 1], [8.8, 62.4, 1, "moved to the ionisation energy"], [9.0, 37.7, 1], [10.0, 73.8, 1], [10.4, 73.8, 1], [11.4, 74.5, 2], [11.9, 73.9, 1], [13.3, 68.8, 1], [13.7, 49.3, 1], [14.6, 56.1, 1], [16.1, 36.1, 2], [28.3, 50.2, 2], [61.2, 65.1, 3], [65.3, 64.8, 3], [98.9, 43.2, 1], [102.2, 43.0, 1], [421.1, 601.9, 2]], "BEB_cross_section_Å²": {"8 eV": 0.0383, "10 eV": 0.463, "12 eV": 1.21, "15 eV": 2.48, "20 eV": 4.46, "30 eV": 6.93, "50 eV": 8.86, "70 eV": 9.26, "100 eV": 9.06, "200 eV": 7.38, "500 eV": 4.46, "1000 eV": 2.73}, "its_peak": {"eV": 74, "Å²": 9.27}, "BEB_rate_coefficient_for_Maxwellian_electrons_m³_per_s": {"kT = 2 eV": {"value": 6.1e-16, "with_the_methods'_highest_and_lowest_ionisation_energies": [6.1e-16, 6.3e-16]}, "kT = 3 eV": {"value": 3.6e-15, "with_the_methods'_highest_and_lowest_ionisation_energies": [3.6e-15, 3.7e-15]}, "kT = 5 eV": {"value": 1.8e-14, "with_the_methods'_highest_and_lowest_ionisation_energies": [1.8e-14, 1.8e-14]}, "kT = 10 eV": {"value": 7.6e-14, "with_the_methods'_highest_and_lowest_ionisation_energies": [7.6e-14, 7.7e-14]}}, "on_G₀W₀'s_levels": {"G₀W₀_levels_[binding_eV,kinetic_eV,electrons,make-up]": [[7.4, 70.4, 2, "97% Rh 4d"], [7.8, 54.6, 1, "55% Rh 4d, 21% Rh 5s"], [7.8, 60.3, 1, "55% N 2p, 41% Rh 4d"], [8.2, 72.1, 1, "96% Rh 4d"], [8.5, 72.4, 1, "100% Rh 4d"], [8.7, 71.1, 1, "96% Rh 4d"], [8.9, 43.0, 1, "75% N 2p, 24% Rh 4d"], [9.0, 73.1, 1, "95% Rh 4d"], [10.8, 56.9, 1, "59% Rh 4d, 41% N 2p"], [12.8, 48.0, 1, "65% N 2p, 20% Rh 4d"], [13.3, 52.0, 1, "57% N 2p, 32% Rh 4d"], [15.7, 36.4, 2, "63% N 2p, 31% H 1s"], [25.2, 51.5, 2, "63% N 2s, 30% H 1s"], [54.2, 65.2, 3, "100% Rh 4p", "DFT's"], [55.2, 65.1, 2, "100% Rh 4p", "DFT's"], [56.7, 65.2, 1, "99% Rh 4p", "DFT's"], [88.3, 43.7, 2, "99% Rh 4s", "DFT's"], [391.0, 601.5, 2, "100% N 1s", "DFT's"]], "BEB_cross_section_Å²": {"8 eV": 0.111, "10 eV": 1.13, "12 eV": 2.34, "15 eV": 4.03, "20 eV": 6.36, "30 eV": 9.14, "50 eV": 11.2, "70 eV": 11.5, "100 eV": 11.1, "200 eV": 8.94, "500 eV": 5.34, "1000 eV": 3.26}, "its_peak": {"eV": 70, "Å²": 11.5}, "BEB_rate_coefficient_for_Maxwellian_electrons_m³_per_s": {"kT = 2 eV": 1.2e-15, "kT = 3 eV": 6.3e-15, "kT = 5 eV": 2.8e-14, "kT = 10 eV": 1.1e-13}, "agreement": "Its first level, at 7.39 eV, is 2% below ωB97M-V's vertical ionisation energy without its spin–orbit shift. Its peak is 24% above that on Hartree–Fock's levels, and its rate at kT = 3 eV is 74% above theirs."}, "in_ωB97M-V": {"dipole_moment_D": 1.64, "mean_polarisability_Å³": 6.98}, "atoms_in_ωB97X-D3(BJ)_Å": "Rh 0.000 0.000 0.000; N -0.066 -0.814 1.711; H 0.009 -0.314 2.585; H -0.191 -1.804 1.868", "run_times": ["ωB97X-D3(BJ) relaxations of a neutral species, with its vibrations, and its single points in four functionals and with spin–orbit coupling, and its ions at that structure, its Hartree–Fock orbitals and its dipole in small fields, in PySCF (4 atoms): 459 s on 4 vCPUs (AMD EPYC).", "ωB97X-D3(BJ) single points of a neutral and its cation, with the neutral's Hartree–Fock orbitals and G0W0 levels, in PySCF (4 atoms): 22 s on 4 vCPUs (AMD EPYC)."]}